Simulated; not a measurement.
{"formula": "NbCoNi", "space_group": "Cmcm", "property": "orbital make-up of the electronic states", "method": {"name": "r²SCAN, with Löwdin's projections of the states", "program": "our DFT code", "known_error": "In our tests on 61 crystals, our DFT code and VASP agreed within 0.05 eV on a centre and 1 point on a share nine times in ten, but another choice of orbitals often changes a share by 10 to 60% of itself, and typically moves a centre by 0.1 eV, or by 0.3 for an early metal's d and 0.7 for a metal's p."}, "notes": ["Our DFT code projects the states on free atoms' orbitals, made orthogonal by Löwdin's method, and our own script averages over energy, so counts and shares are approximate.", "A shell's centre is the mean energy of the middle 80% of its filled states, over all its element's atoms, and its marks are the means around their 10% and 90% points. Its count includes its share of the bonds, so a formally empty shell has one too.", "Energies are from the Fermi level, and states are counted down to −12 eV, or −17 for Nb 4d. A shell may have gaps between its marks, so its centre is a mean and needn't be a level. Weight in a distant band can pull a mark far out, and the centre too.", "Densities of states are of both spins, and are converged to about 5%, except beside narrow peaks and in dips. Those at the Fermi level are averaged over about 0.1 eV, so beside a steep edge they take in its tail.", "The rest of the states lies in shells that aren't named, such as most elements' outer s, or in no orbital, as between the atoms. Most metals' empty p shells aren't projected on, so their neighbours' counts and shares take in part of that weight.", "The remaining notes are on the crystal's structure and ground state.", "r²SCAN puts the magnetic metals Cr, Fe and Co too low in energy beside many of their compounds, so one that has been made can seem unstable, most of all where that element is among its competing phases.", "r²SCAN can give a metal moments that are too large, or that the real one lacks, and can choose the wrong order."], "caution": "The crystal's structure or ground state is in some doubt; see the notes after the results.", "values": {"filled_shells": {"Nb 4d": {"electrons_per_atom": 4.4, "centre_eV": -2.91, "lower_mark_eV": -5.0, "upper_mark_eV": -0.8}, "Co 3d": {"electrons_per_atom": 7.7, "centre_eV": -2.59, "lower_mark_eV": -4.3, "upper_mark_eV": -1.0}, "Ni 3d": {"electrons_per_atom": 8.8, "centre_eV": -2.32, "lower_mark_eV": -3.9, "upper_mark_eV": -1.1}}, "states_at_the_fermi_level_per_eV_per_atom": 0.49, "mean_states_per_eV_per_atom_in_ranges_from_the_fermi_level": {"−1.5 to 0 eV": 1.12, "−0.3 to 0 eV": 0.5, "0 to 0.3 eV": 0.62, "0 to 1.5 eV": 0.81}, "shares_at_the_fermi_level_percent": {"Nb 4d": 33, "Ni 3d": 29, "Co 3d": 24, "the rest": 14}, "states_at_the_fermi_level_per_eV_per_atom_of_its_element": {"Nb 4d": 0.48, "Co 3d": 0.36, "Ni 3d": 0.43}}, "structure": {"cell": {"a": 3.402, "b": 11.673, "c": 3.939}, "sites": [["Nb", "4c", 0, 0.0947, 0.25], ["Co", "4c", 0, 0.4167, 0.25], ["Ni", "4c", 0, 0.7563, 0.25]], "relaxed_in": "r²SCAN", "starting_structure": "a calculated one from the Alexandria database"}, "ground_state": {"method": "r²SCAN", "program": "our DFT code", "energy_above_hull_meV_per_atom": 58, "magnetic_order": "antiferromagnetic"}, "notes_on_the_results": {"notes": ["Within 1.5 eV of the Fermi level the density of states, per eV and atom and averaged over about 0.1 eV, is highest (2.44) at the lower end of that range. Within 1.5 eV of the Fermi level it is lowest (0.44) at −0.05 eV.", "The remaining notes are on the crystal's structure and ground state.", "In its magnetic order, a distortion strains the crystal by up to 0.2%, which is averaged out in the structure that is given."]}, "run_times": {"this_property": ["Our DFT code, r²SCAN single point with density of states (12 atoms, 324 k-points, 1,870-point k-mesh for the density of states, spin-polarised): 95 s on 16 vCPUs (AMD EPYC)."]}}